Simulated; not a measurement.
{"what": "The passage of one Pd atom through graphene with a divacancy whose 4 rim atoms each carry one H.", "series": ["Metals through graphene with a divacancy whose 4 rim atoms each carry one H (the metal changes)", "Pd through openings in graphene (the opening changes)"], "method": "Plane-wave PAW DFT in our DFT code, with a smooth cutoff about 510 eV, Gaussian smearing of 0.05 eV, a dipole correction and a search for lower electronic states at each minimum and top. Structures, and every value that names no other method, are from r²SCAN+rVV10 on a shifted 2×2 k-mesh, at its own lattice constant. The values of HSE06+rVV10, rev-vdW-DF2, RPBE are single points at those structures, and not their own minima or saddles. HSE06's rVV10 has our DFT code's own fitted damping. RPBE has no dispersion. Each value under energies includes the change that r²SCAN+rVV10 gave on a shifted 4×4 k-mesh. The periodic cell is neutral, with one guest, and the sheet free-standing, with no substrate, metal film or field. Energies are static, with no zero-point or thermal terms, and with collinear spin and no spin–orbit coupling.", "search": "The learned potential PET-MAD-S 1.6 proposed the structures: it dropped the atom on up to ten spots of each face (or of one, where they're alike) and put it at 16 random places in the sheet, all within 2.5 Å of the defect's middle, and relaxed 11 ways through, of which 1 had its minima relaxed in DFT. The minima and tops given here were then relaxed in r²SCAN+rVV10, with every atom free and the cell fixed, the tops by a climbing elastic band. The atom was also dropped into the widest channel in r²SCAN+rVV10 itself. The path is the lowest over all those hops, which may be joined through copies by symmetry. Hops that looked far lower than the highest weren't climbed. No path was tried on which the atom stays behind in place of one of the sheet's, so a lower route may exist. The landings and the path were chosen on the coarser k-mesh. In choosing the deepest minimum, two more within 0.15 eV of the lowest were also compared on the finer one.", "lab_check": "The barriers are unchecked, as we found no measured one for a metal's passage through a known opening. Against related measurements, mostly on supported sheets or bulk crystals, r²SCAN+rVV10 missed two of our marks. Taking a top under the free atom's energy plus 0.3 eV as passable, it gave 4 of 5 reported outcomes (3 of them inferred with DFT's help), but not the only one that was blocked, Au at bilayer silica. For K on graphene it gave a binding 46% (0.46 eV) stronger, and a height just over 7% lower, than those on graphite, against marks of 25% and 7%. It met our marks on 6 bond lengths in graphene's holes (1.2% off on average; 4 are EXAFS fits of N-doped carbon powders) and on adatoms' sites and magnetism (5 of 6 right, but not Co's site).", "known_errors": "The search can miss a lower path or minimum. A second one, with other random starts and twice the effort, moved 5 of 58 random cases' barriers by over 0.1 eV: one down by 0.4 eV (53%), and four up by 8 to 14%. Another learned potential led DFT to a barrier over 0.1 eV lower in 2 of 27 (by 4 to 5%), and to such a deeper minimum in 1 of 28 (by 7% of its binding). Cells about twice as large moved 10 barriers by 0.05 eV on average (1.5% of their mean, but 45% of the smallest), and their binding energies by up to 7%, though the cases that depend most on the k-mesh weren't among them. In 4 cases VASP, on the same structures, differed by up to 0.02 eV in the barrier (at most 8%) and up to 0.13 eV in the binding energy (29% of that one).", "definitions": "A minimum counts if the guest has pulled none of the sheet's atoms from its place and lies within 3.3 Å of the defect's axis, or else only where no other was found. A landing is the lowest such one that an atom dropped from that side relaxed into, which can lie within the sheet, or at which the proposed paths stopped at over 0.5 Å from the middle on that side, if the way from there has the same top. A barrier is the path's top over that landing, so it leaves out the energy to get away again afterwards. The binding energy is the free atom's and the empty sheet's, less that of the deepest minimum that counts, which needn't lie on the path. A height is over the sheet's middle plane, as that lies about the atom. The solid metal is fcc Pd.", "empty_sheet": {"cell": "C70H4", "unstrained_lattice_constant_A": 2.455, "faces_are_alike": true, "widest_straight_channel_radius_to_the_nuclei_A": 1.35, "buckling_A": 1.16, "cell_moment_muB": {"r²SCAN+rVV10": 0.0, "HSE06+rVV10": 0.0, "rev-vdW-DF2": 0.0, "RPBE": 0.0}, "work_function_of_the_upper_face_eV": 4.27, "about": "This is the lowest form that was found from starts near the plain cut. One whose atoms have hopped to other sites could be lower.", "largest_move_as_the_opening_relaxed_A": 1.48}, "free_atom_moment_muB": {"r²SCAN+rVV10": 0.0, "HSE06+rVV10": 0.0, "rev-vdW-DF2": 0.0, "RPBE": 0.0}, "energies": {"barrier_from_above_eV": {"r²SCAN+rVV10": 1.1, "HSE06+rVV10": 1.46, "rev-vdW-DF2": 1.15, "RPBE": 1.45}, "binding_energy_eV": {"r²SCAN+rVV10": 1.8, "HSE06+rVV10": 1.46, "rev-vdW-DF2": 1.62, "RPBE": 1.06}, "top_over_the_free_atom_eV": {"r²SCAN+rVV10": -0.7, "HSE06+rVV10": 0.0, "rev-vdW-DF2": -0.46, "RPBE": 0.39}, "deepest_minimum_over_the_solid_metal_eV": {"r²SCAN+rVV10": 2.64}, "top_over_the_solid_metal_eV": {"r²SCAN+rVV10": 3.74}, "deepest_minimum_over_an_adatom_on_the_perfect_sheet_eV": {"r²SCAN+rVV10": -0.28, "HSE06+rVV10": -0.27, "rev-vdW-DF2": -0.31, "RPBE": -0.41}, "top_over_an_adatom_on_the_perfect_sheet_eV": {"r²SCAN+rVV10": 0.82, "HSE06+rVV10": 1.19, "rev-vdW-DF2": 0.84, "RPBE": 1.05}}, "agreement": {"barrier_from_above": "The 4 functionals span 0.36 eV (33% of r²SCAN+rVV10's value), and agree on the sign.", "binding_energy": "The 4 functionals span 0.74 eV (41% of r²SCAN+rVV10's value), and agree on the sign.", "top_over_the_free_atom": "The 4 functionals span 1.09 eV (156% of r²SCAN+rVV10's value), and differ in sign."}, "rates": {"about": "log₁₀ of the passages a second of an atom at the upper landing, by Arrhenius's law with an assumed, and not calculated, attempt frequency of 10¹³ per second. It leaves out getting away on the far side, and the atom's leaving by easier ways.", "at_100_C": {"r²SCAN+rVV10": -1.9, "HSE06+rVV10": -6.7, "rev-vdW-DF2": -2.5, "RPBE": -6.6, "spread_in_decades": 4.9}, "at_400_C": {"r²SCAN+rVV10": 4.8, "HSE06+rVV10": 2.1, "rev-vdW-DF2": 4.4, "RPBE": 2.1, "spread_in_decades": 2.7}}, "landing_from_above": {"height_A": 2.22, "nearest_neighbours_A": {"C": [2.11, 2.13]}, "guest_hirshfeld_moment_muB": 0.0, "guest_bader_charge_e": 0.16, "largest_move_of_a_sheet_atom_A": 0.2, "cell_moment_muB": {"r²SCAN+rVV10": 0.0, "HSE06+rVV10": 0.0, "rev-vdW-DF2": 0.0, "RPBE": 0.0}, "work_function_of_the_upper_face_eV": 3.91}, "top_of_the_path": {"height_A": 0.75, "nearest_neighbours_A": {"H": [1.81, 1.88], "C": [2.03, 2.12, 2.3]}, "guest_hirshfeld_moment_muB": 0.0, "guest_bader_charge_e": 0.36, "largest_move_of_a_sheet_atom_A": 0.88, "cell_moment_muB": {"r²SCAN+rVV10": 0.0, "HSE06+rVV10": 0.0, "rev-vdW-DF2": 0.0, "RPBE": 0.0}, "about_the_moments": "On the finer k-mesh r²SCAN+rVV10 gives the cell 0.25 μB, so these moments, and the splitting of any levels, come partly from the coarser one.", "work_function_of_the_upper_face_eV": 3.89, "energy_of_bending_the_sheet_alone_eV": 1.86}, "path": {"about": "From above to below, in r²SCAN+rVV10, without the finer mesh. Energies count from the landing from above, and the images' include the smearing's entropy.", "steps": [{"minimum_eV": 0.0, "height_A": 2.22, "nearest_neighbours_A": {"C": [2.11, 2.13]}}, {"hop": "climbed", "top_eV": 0.3, "images_height_A": [2.22, 2.25, 2.18, 2.12, 2.09, 2.06, 1.99, 1.86], "images_eV": [0.0, 0.16, 0.03, 0.11, 0.24, 0.3, 0.15, 0.02], "images_cell_moment_muB": [0, 0, 0, 0, 0, 0, 0, 0], "its_dips_relaxed": [{"minimum_eV": 0.02, "height_A": 2.17, "nearest_neighbours_A": {"C": [2.12, 2.14]}}]}, {"minimum_eV": 0.02, "height_A": 1.86, "nearest_neighbours_A": {"C": [2.14, 2.21]}}, {"hop": "climbed", "top_eV": 1.12, "images_height_A": [1.86, 1.82, 1.76, 1.67, 1.5, 0.75, 0.19], "images_eV": [0.02, 0.02, 0.02, 0.13, 0.48, 1.12, 0.73], "images_cell_moment_muB": [0, 0, 0, 0, 0, 0, 0]}, {"minimum_eV": 0.73, "height_A": 0.19, "nearest_neighbours_A": {"H": [1.83, 1.83], "C": [2.04, 2.04, 2.15, 2.15]}}, {"hop": "climbed", "top_eV": 0.94, "images_height_A": [0.19, 0.2, -0.0, -0.2, -0.19], "images_eV": [0.73, 0.81, 0.94, 0.81, 0.73], "images_cell_moment_muB": [0, 0, 0, 0, 0]}, {"minimum_eV": 0.73, "height_A": -0.19, "nearest_neighbours_A": {"H": [1.83, 1.83], "C": [2.04, 2.04, 2.15, 2.15]}}, {"hop": "a copy of another by symmetry", "top_eV": 1.12, "images_height_A": [-0.19, -0.75, -1.5, -1.67, -1.76, -1.82, -1.86], "images_eV": [0.73, 1.12, 0.48, 0.13, 0.02, 0.02, 0.02], "images_cell_moment_muB": [0, 0, 0, 0, 0, 0, 0]}, {"minimum_eV": 0.02, "height_A": -1.86, "nearest_neighbours_A": {"C": [2.14, 2.21]}}, {"hop": "a copy of another by symmetry", "top_eV": 0.3, "images_height_A": [-1.86, -1.99, -2.06, -2.09, -2.12, -2.18, -2.25, -2.22], "images_eV": [0.02, 0.15, 0.3, 0.24, 0.11, 0.03, 0.16, 0.0], "images_cell_moment_muB": [0, 0, 0, 0, 0, 0, 0, 0], "its_dips_relaxed": [{"minimum_eV": 0.02, "height_A": -2.17, "nearest_neighbours_A": {"C": [2.12, 2.14]}}]}, {"minimum_eV": 0.0, "height_A": -2.22, "nearest_neighbours_A": {"C": [2.11, 2.13]}}], "crosses_this_far_from_the_axis_A": 0.1}, "structures": {"about": "Cartesian positions in Å, from r²SCAN+rVV10, of the guest and of 24 of the sheet's atoms about its way.", "cell": [[14.728, 0.0, 0.0], [-7.364, 12.755, 0.0], [0.0, 0.0, 14.0]], "empty": ["C -1.83 2.49 0.25", "C -0.61 1.87 0.58", "C 1.84 -3.91 -0.16", "C 0.61 -1.87 -0.58", "C 1.83 -2.49 -0.25", "C 1.92 0.40 0.58", "C 3.07 -0.34 0.25", "C 0.61 2.52 0.52", "C 1.87 1.79 0.52", "C 0.62 3.92 0.30", "C 3.05 -1.76 0.00", "C 3.08 2.50 0.30", "C -4.30 -0.36 -0.16", "C -3.08 -2.50 -0.30", "C -3.07 0.34 -0.25", "C -1.92 -0.40 -0.58", "C -3.05 1.76 0.00", "C -0.62 -3.92 -0.30", "C -1.87 -1.79 -0.52", "C -0.61 -2.52 -0.52", "H -1.04 0.14 -0.86", "H -0.64 0.83 0.86", "H 1.04 -0.14 0.86", "H 0.64 -0.83 -0.86"], "landing_from_above": ["Pd -0.02 2.56 2.70", "C -1.85 2.49 0.33", "C -0.64 1.86 0.78", "C 1.84 -3.91 -0.19", "C 0.61 -1.87 -0.60", "C 1.83 -2.49 -0.28", "C 1.93 0.40 0.57", "C 3.07 -0.34 0.22", "C 0.63 2.52 0.69", "C 1.89 1.78 0.56", "C 0.62 3.93 0.40", "C 3.05 -1.76 -0.04", "C 3.09 2.50 0.32", "C -4.30 -0.36 -0.16", "C -3.08 -2.49 -0.30", "C -3.06 0.34 -0.22", "C -1.92 -0.39 -0.55", "C -3.05 1.76 0.03", "C -0.62 -3.92 -0.32", "C -1.87 -1.78 -0.52", "C -0.61 -2.51 -0.53", "H -1.03 0.15 -0.81", "H -0.66 0.80 0.91", "H 1.04 -0.15 0.86", "H 0.64 -0.83 -0.87"], "top_of_the_path": ["Pd -0.37 -0.24 0.60", "C -1.84 2.48 0.28", "C -0.64 1.86 0.76", "C 1.84 -3.91 -0.15", "C 0.65 -1.86 -0.68", "C 1.83 -2.48 -0.23", "C 2.00 0.40 0.84", "C 3.09 -0.34 0.36", "C 0.63 2.52 0.68", "C 1.90 1.80 0.71", "C 0.63 3.90 0.36", "C 3.05 -1.76 0.07", "C 3.09 2.50 0.38", "C -4.31 -0.36 -0.22", "C -3.08 -2.50 -0.45", "C -3.09 0.35 -0.28", "C -1.91 -0.37 -0.71", "C -3.05 1.75 0.01", "C -0.62 -3.92 -0.38", "C -1.89 -1.82 -0.71", "C -0.62 -2.52 -0.65", "H -1.31 0.16 -1.45", "H -0.85 1.16 1.64", "H 1.29 -0.18 1.48", "H 0.75 -0.88 -1.14"]}, "run_times": ["relaxation with r²SCAN+rVV10 in our DFT code (2 atoms): 4 s on 8 vCPUs (AMD EPYC).", "starting structures, relaxed by the learned potential PET-MAD-S 1.6 (74 atoms): 76 s on 4 vCPUs (AMD EPYC).", "r²SCAN+rVV10 relaxations in our DFT code, with searches for lower electronic states, 19 runs (74 to 75 atoms): 94 to 490 s each on 16 vCPUs (AMD EPYC).", "a search for resting places and paths, by the learned potential PET-MAD-S 1.6 (75 atoms): 660 s on 8 vCPUs (Intel Xeon).", "r²SCAN+rVV10 climbing elastic band in our DFT code, with a search for lower electronic states at its top, 3 runs (75 atoms): 556 to 594 s each on 16 vCPUs (AMD EPYC).", "single points in our DFT code, with searches for lower electronic states, by r²SCAN+rVV10, rev-vdW-DF2, RPBE, 6 runs (1 to 75 atoms): 225 to 838 s each on 16 vCPUs (AMD EPYC, Intel Xeon 6975P-C, Intel Xeon Platinum 8488C).", "HSE06+rVV10 single point in our DFT code, started from r²SCAN+rVV10's, with searches for lower electronic states, 4 runs (1 to 75 atoms): 22 to 45 s each on one H200.", "single points in our DFT code, with searches for lower electronic states, by r²SCAN+rVV10 (74 atoms): 189 s on 16 vCPUs (AMD EPYC).", "r²SCAN+rVV10 relaxation of the solid metal in our DFT code (1 atoms): 19 s on 8 vCPUs (AMD EPYC)."]}